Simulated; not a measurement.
{"formula": "CuScSnS3", "space_group": "Cmcm", "property": "electric field gradients and quadrupole couplings", "method": {"name": "r²SCAN", "program": "dft", "known_error": "In our tests on 74 crystals, 83 quadrupole couplings of various elements lay typically 10% from the measured ones, and within 25% four times in five, though small ones can be far off."}, "notes": ["The gradients are for atoms at rest. Vzz is the tensor's principal value of largest size. A coupling is the size of eQVzz/h, for the isotope's tabulated quadrupole moment Q (Stone, IAEA, INDC(NDS)-0833, 2021). A site's number counts its element's sites in the structure's order.", "Spin–orbit coupling is left out, which can move the gradients at and beside Sn. In our tests it moved some heavy elements' by next to nothing, and Bi's in Bi₂Se₃ by over half.", "The remaining notes are on the crystal's structure and ground state.", "r²SCAN puts Cu's and Ag's filled d levels too high, so such a compound's gap is typically 0.6 to 1.1 eV too narrow, and can close."], "caution": "Some of these results are doubtful; see the notes after them.", "structure": {"cell": {"a": 3.771, "b": 12.727, "c": 9.72}, "sites": [["Cu", "4c", 0, 0.4692, 0.25], ["Sc", "4a", 0, 0, 0], ["Sn", "4c", 0, 0.7513, 0.25], ["S", "4c", 0, 0.0772, 0.25], ["S", "8f", 0, 0.3651, 0.0594]], "relaxed_in": "r²SCAN", "starting_structure": "a calculated one from the Open Quantum Materials Database"}, "values": {"sites": {"Cu": {"Vzz_1e21_V_per_m2": 1.44, "asymmetry": 0.77, "Vzz_axis": "along a", "isotope": "63Cu", "quadrupole_coupling_size_MHz": 7.68, "highest_NQR_line_MHz": 4.2}, "Sc": {"Vzz_1e21_V_per_m2": 0.91, "asymmetry": 0.16, "isotope": "45Sc", "quadrupole_coupling_size_MHz": 4.86, "highest_NQR_line_MHz": 1.04}, "Sn": {"Vzz_1e21_V_per_m2": 4.08, "asymmetry": 0.84}, "S1": {"Vzz_1e21_V_per_m2": -5.06, "asymmetry": 0.01, "isotope": "33S", "quadrupole_coupling_size_MHz": 8.5, "highest_NQR_line_MHz": 4.25}, "S2": {"Vzz_1e21_V_per_m2": 2.38, "asymmetry": 0.32, "isotope": "33S", "quadrupole_coupling_size_MHz": 4.0, "highest_NQR_line_MHz": 2.03}}}, "ground_state": {"method": "r²SCAN", "program": "dft", "energy_above_hull_meV_per_atom": 55, "magnetic_order": "none"}, "notes_on_the_results": {"notes": ["By Löwdin's projections, Cu's d orbitals hold 9.74 electrons, and dxy + dx²−y² − (dxz + dyz)/2 − dz² is −0.01, with z along the axis of Vzz. These counts move charge from anions to cations, so they compare only between sites with like neighbours, and to about 0.03 electron. A positive imbalance makes Vzz more positive, but uneven p orbitals, which aren't counted, often outweigh it.", "Where the asymmetry is near 1, Vzz's sign and axis say little."]}, "run_times": {"this_property": ["r²SCAN single point with electric field gradients (12 atoms, 160 k-points): 21 s on 4 vCPUs (Intel Xeon).", "r²SCAN single point (12 atoms, 160 k-points): 32 s on 4 vCPUs (Intel Xeon).", "Together these used 3.5 vCPU-minutes."]}}